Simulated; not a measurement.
{"formula": "Sc6RuGa5", "space_group": "Cmmm", "property": "Bader charges", "method": {"name": "r²SCAN, with Bader's analysis of the density", "program": "our DFT code", "known_error": "In our tests on over 100 crystals, our DFT code's and VASP's mean charges of an element differed by 0.01 e in the median, and by about 0.3 e at most, in perchlorates, where our DFT code's match a calculation with all the electrons."}, "notes": ["A Bader charge is not an oxidation state: in a salt it's usually smaller, and in an alloy it also counts how the atoms share the space.", "Our own script averages the atoms' charges, and gives any maximum of the density on a bond between two like atoms of a non-metal or metalloid to those atoms.", "Electrons between the atoms, as in an electride, count as an atom's unless the density has a maximum there."], "values": {"mean_charges_e": {"Sc": 1.43, "Ru": -1.88, "Ga": -1.34}, "mean_basin_volumes_Å3": {"Sc": 11.6, "Ru": 26.8, "Ga": 24.2}}, "structure": {"cell": {"a": 4.668, "b": 14.009, "c": 6.65}, "sites": [["Sc", "4k", 0, 0, 0.2511], ["Sc", "8n", 0, 0.3354, 0.2445], ["Ru", "2b", 0.5, 0, 0], ["Ga", "2c", 0.5, 0, 0.5], ["Ga", "4i", 0, 0.1605, 0], ["Ga", "4j", 0, 0.1701, 0.5]], "relaxed_in": "r²SCAN", "starting_structure": "a calculated one from the Alexandria database"}, "ground_state": {"method": "r²SCAN", "program": "our DFT code", "energy_above_hull_meV_per_atom": 14, "magnetic_order": "none"}, "run_times": {"this_property": ["Our DFT code, r²SCAN single point with Bader charges (12 atoms, 432 k-points): 17 s on 16 vCPUs (AMD EPYC)."]}}